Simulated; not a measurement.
{"fragment": "CH3", "formula": "CH3", "covered_by": "PhEt*, 3 in the cell, or 1.8 a nm²", "abbreviations": {"PhEt": "ethylbenzene, C8H10"}, "face": "Ru(10-15)", "about": "Part of a network of reactions for the thermal atomic layer deposition of Ru on itself. The slab was cut from the crystal at rev-vdW-DF2's lattice (a = 2.711, c = 4.276 Å), and is 7.2 Å thick, with its lowest 50% of atoms held. It has narrow (0001) terraces, between steps of both close-packed sorts. In rev-vdW-DF2's tests of this slab with Cl, CO and an adatom, a finer k-mesh than the energies' moved an energy of adsorption by up to 0.01 eV (0.6%), a wider cell (where the site was the same) by 0.01 eV (0.6%), and more held layers by 0.13 eV (7.0%), where the percentages are of those energies' mean size.", "method": "Plane-wave PAW DFT in our DFT code. rev-vdW-DF2 made the structures and vibrations, from starts that learned potentials proposed, and r²SCAN+rVV10, optB88-vdW and RPBE are single points on those structures. optB88-vdW is close kin to rev-vdW-DF2, so their agreement shows little. RPBE has no dispersion, so it binds large fragments too weakly, to the slab and to each other. A star marks what is adsorbed. Energies are electronic, with no zero-point energy unless they say so. PET-MAD ran with D3 dispersion. The slab is Ru100, with its lowest 50 atoms held, in a cell of 1.69 nm² by 25 Å, with a dipole correction. Its k-mesh is 2×2 shifted for structures and 2×2 shifted for energies, which are extrapolated from a Gaussian smearing of 0.2 eV. Each energy had a search for lower electronic states. rev-vdW-DF2's also tested for a magnet, and the other methods have spin only where it found one. In a bond or a structure the slab's atoms are marked (s) and the layer's (l), and z is from the slab's highest atom under the layer alone. Atoms count as bonded within 1.22 times the sum of their covalent radii plus 0.1 Å, and hollows of different stacking aren't told apart. Wavenumbers are with the slab held still, so by the reduced mass the stretch of a bond to one of its atoms is too low, by up to about half where that atom is much the lighter. The layer is held still too, so the stretch of a heavy atom's bond to one of its light atoms can be several times too low. The layer's copies are spectators, and whatever the equation names is added to them. Every structure has that same count, which stay whole on the slab but are arranged anew, and its energy is taken against the layer alone, as its own search arranged it, which needn't be the lowest way. What is added can squeeze the spectators into the rest of a small cell, which can cost more than on a wide face at this coverage. Only a metal atom that is added, bare or in a complex, may bond to spectators, and not if one of its ligands is their like. Any other bond to one counts as another species, and so as another step. Whether such a layer would form, or last at a process's temperature, isn't tested here.", "the_layer_alone_in_rev-vdW-DF2": {"copies_by_their_bonds": {"C to 1 Ru (×6)": 2, "C to 1 Ru (×5)": 1}}, "known_errors": ["Against 9 binding energies of H, O and small molecules on Ru, Rh and Ir, derived from measurements, the mean absolute error was 0.33 eV (29% of the mean size) in rev-vdW-DF2, 0.49 (43%) in r²SCAN+rVV10, 0.33 (29%) in optB88-vdW and 0.29 (25%) in RPBE. In rev-vdW-DF2, all of them were too strong. RPBE's error is mostly that of NH₃ and two alkanes, which it binds too weakly or not at all. In rev-vdW-DF2, 7 differences between them of over 0.2 eV (0.61 on average) were 25% off, and 100% had the right sign. So rev-vdW-DF2 missed our pass mark (0.2 eV and 25%, with differences under 50% off and 85% right in sign). Trends between faces are barely tested. No measured case had a halogen, a precursor or a large ligand, or was on Mo or a compound.", "That check is of clean faces. Among spectators only two values were checked, water's binding among O on Ru and CO's barrier to burning among O on Rh (with 0.44 of a layer, against the measured 0.5), and the mean absolute error was 0.18 eV (20% of the mean size) in rev-vdW-DF2, 0.33 (37%) in r²SCAN+rVV10, 0.18 (21%) in optB88-vdW and 0.27 (30%) in RPBE. These are too few for a pass.", "A lower arrangement may exist. A fragment that is no step's reactant has seldom had such a start.", "Of 161 random states and tops on covered faces, a search twice as long from another seed found one lower by over 0.1 eV for 29 (18%), by 1.12 eV at most, and only a higher one for 25. It found one for 1 of the 2 that had none.", "In 14 random cases with no spin in the narrower cells, VASP's r²SCAN+rVV10 gave the saddles' heights over their two ends within 0.008 eV of this program's on average (1.0% of their mean size), and 0.04 eV at worst."], "search": "The learned potential PET-MAD relaxed 66 starts, and then 32 changes to the lowest. Some were set aside, as a spectator broke up (6 starts); it bonded to a spectator (5 starts). Another learned potential relaxed the lowest again. DFT relaxed 4 of the proposed structures.", "reaction": "CH3(g) → CH3*", "its_energy_eV": {"covered": {"rev-vdW-DF2": -2.45, "r²SCAN+rVV10": -2.43, "optB88-vdW": -2.32, "RPBE": -1.71, "range": "0.74 eV, 33% of their mean size (0.13 eV without RPBE)", "signs": "agree"}, "clean": {"rev-vdW-DF2": -2.63, "r²SCAN+rVV10": -2.6, "optB88-vdW": -2.55, "RPBE": -2.11}}, "rise_from_the_clean_face_eV": {"rev-vdW-DF2": 0.18, "r²SCAN+rVV10": 0.17, "optB88-vdW": 0.23, "RPBE": 0.4, "range": "0.23 eV, 94% of their mean size (0.06 eV without RPBE)", "signs": "agree"}, "in_rev-vdW-DF2": {"bonded": "C to 3 Ru", "bonded_on_the_clean_face": "C to 2 Ru; H to 1 Ru", "bonds_to_the_slab_Å": {"C1–Ru(s)": [2.27, 2.28, 2.33]}, "own_bonds_Å": {"C1–H2": 1.12, "C1–H3": 1.12, "C1–H4": 1.13}, "bader_charge_e": -0.35, "bader_charges_e": {"C1": -0.4, "H2": 0.03, "H3": 0.01, "H4": 0.01}, "work_function_eV": {"the_layer_alone": 3.6, "with_it": 3.51}, "wavenumbers_cm-1": "191 240 357 371 433 464 1138 1269 1312 2656 2761 2811", "to_the_nearest_spectators_Å": ["H2–H(l) 2.20", "H3–H(l) 2.20", "H3–H(l) 2.56"], "structure_Å": "C1 0.00 0.00 1.33; H2 0.98 0.52 1.46; H3 0.07 -0.95 1.93; H4 -0.76 0.66 1.85; Ru(s) 0.84 0.43 -0.80; Ru(s) -1.68 0.61 -0.08; Ru(s) -0.41 -1.74 -0.09; H(l) 2.73 1.78 1.90; H(l) 1.56 -2.53 2.22; H(l) -2.13 -1.54 3.09"}, "notes": ["Some of the clean face's values are from a cell of another width."], "run_times": ["a search for a fragment's layers with the learned potential PET-MAD (190 atoms): 4,506 s on 16 vCPUs (AMD EPYC).", "anneals by molecular dynamics, and relaxations with a learned potential, and not DFT (154 atoms): 36 s on one shared H100.", "relaxations with a learned potential, and not DFT, 2 runs (154 to 158 atoms): 2 to 3 s each on one shared H100.", "rev-vdW-DF2 relaxation of a slab in our DFT code, 8 runs (154 to 158 atoms): 622 to 1,800 s each on 16 vCPUs (AMD EPYC, Intel Xeon).", "rev-vdW-DF2 single point on a slab in our DFT code, with a search for lower electronic states, 5 runs (154 to 158 atoms): 62 to 1,372 s each on 16 vCPUs (AMD EPYC, Intel Xeon).", "a search for a fragment's poses with the learned potential PET-MAD (104 atoms): 261 s on 16 vCPUs (Intel Xeon).", "a search for a fragment's poses among spectators with the learned potential PET-MAD (158 atoms): 758 s on 16 vCPUs (Intel Xeon).", "r²SCAN+rVV10 single point on a slab in our DFT code, with a search for lower electronic states, 2 runs (154 to 158 atoms): 461 to 595 s each on 16 vCPUs (AMD EPYC, Intel Xeon).", "optB88-vdW single point on a slab in our DFT code, with a search for lower electronic states, 2 runs (154 to 158 atoms): 121 to 227 s each on 16 vCPUs (AMD EPYC, Intel Xeon).", "RPBE single point on a slab in our DFT code, with a search for lower electronic states, 2 runs (154 to 158 atoms): 122 to 196 s each on 16 vCPUs (Intel Xeon).", "rev-vdW-DF2 force constants of an adsorbate by finite differences in our DFT code (158 atoms): 3,328 s on 16 vCPUs (Intel Xeon)."]}